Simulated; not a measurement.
{"material": "amorphous Ge₀.₇Si₀.₃O₂ on monolayer WS₂", "family": "amorphous insulators on monolayer channels", "design": {"channel": "WS2", "host": "Ge", "guest": "Si", "share": 0.3, "nitrogen": 0}, "what": "one periodic stack of amorphous Ge₀.₇Si₀.₃O₂ and monolayer WS₂, with two interfaces", "formula": "W12Ge30H8O90S24Si13", "method": "A stack is periodic, with one perfect trigonal prismatic sheet of 12 formula units between the two faces of a film of the insulator. The film was melted and quenched alone by the learned potential PET-MAD, with every mass set to 25 u, and four hydrogens on each face, which extra anions balance (two H₂O in an oxide). Restraints kept it within 21 Å, the anions apart, and each hydrogen on an anion near its face. That potential, with D3's dispersion, laid the sheet on the film and set the stack's height. Then r²SCAN+rVV10 relaxed its atoms for up to about eight steps at Γ, and r²SCAN at one other k-point lined up the sheet and the film's middle by the potentials at their atoms. The insulator's edges are medians over 6 cells of the glass alone, which PET-MAD quenched and r²SCAN relaxed. They are from PBE0 with 1/ε∞ of exact exchange, in one snapshot of PET-MAD's zero-point and 300 K vibrations. The sheet is cut from the 2H crystal, as r²SCAN+rVV10 relaxes that. Its edges are the free sheet's in HSE06, each moved as spin–orbit coupling moves r²SCAN's. The code is our DFT code, but for the crystal, the spin–orbit shifts and the glass's ε∞, which are VASP's.", "check_against_measurements": {"summary": "This method failed its check, against 20 barriers for holes by photoemission on MoS₂ and WS₂ of one or more layers. A change of insulator was 1.31 eV off (root mean square), where 0.5 was allowed and predicting no change gives 1.28. The values were 1.0 eV off, and the worst, one each of TiO₂ and ZnO, 2.5 eV. Three changes of channel on silica were 0.95 eV off, against 0.57. Six conduction edges by internal photoemission were from 0.4 eV too low to 1.4 eV too high. These figures are from before hydrogen was tethered to the anions in the melt. The channel's gap, which the barrier for electrons subtracts, is unchecked, as are the density, the permittivity and the bonds.", "properties": {}}, "caveats": ["The barriers rest on the dipoles of the film's faces, which the potential and the assumed amount of hydrogen set, and the standard errors leave that out. The potential feels no long-range field, and nothing keeps a film unpolarised. So a stack's barriers are for the film's middle, between faces whose own can differ by 2 eV. An insulator that is grown on a sheet may meet it quite differently, and its screening of the sheet's gap isn't included.", "A stack has a gap if r²SCAN gives it over 0.3 eV at its one k-point. The others are averaged in, and the mean is unsound if they are the majority.", "By our own rule, a cell is partly crystallised if its cations' strongest Bragg peak is over half a perfect crystal's. Glassy ones have 0.15 to 0.4 of it, and some lie between.", "The hybrid's gaps of these glasses can miss those of real films by about 2 eV either way. Silica's is 9.9 eV against a measured 8.9 (Afanas'ev and Stesmans, 2000).", "The quick quench leaves defects in some films, such as molecules of water, or silicon with under four anions."], "this_stack": {"electron_barrier_ev": -0.514, "hole_barrier_ev": 5.871, "r2scan_gap_at_one_k_point_ev": 0.488}, "mean_of_all_stacks": {"electron_barrier_ev": 1.052, "hole_barrier_ev": 4.305, "percent_with_a_gap": 81.25}, "partly_crystallised": false, "strongest_bragg_peak_of_the_cations": 0.226, "closest_pair_across_without_hydrogen": {"atoms": "S–O", "angstrom": 2.95}, "hydrogens_on_no_anion": 0, "oxygens_with_two_or_more_hydrogens": 1, "silicons_with_under_four_anions": 0, "quench_ps": 14.4, "structure_from_learned_potential": {"lattice_angstrom": [[10.97, 0.0, 0.0], [-5.485, 9.5, 0.0], [0.0, 0.0, 27.963]], "sites_fractional": [["W", 0.1703, 0.6777, 0.0603], ["S", 0.8371, 0.3444, 0.0042], ["S", 0.8373, 0.3453, 0.1158], ["W", 0.3372, 0.0115, 0.06], ["S", 0.0048, 0.6778, 0.0043], ["S", 0.0029, 0.6786, 0.1156], ["W", 0.1702, 0.1787, 0.0595], ["S", 0.8371, 0.8443, 0.0029], ["S", 0.8377, 0.848, 0.1134], ["W", 0.337, 0.5115, 0.0605], ["S", 0.0046, 0.18, 0.0031], ["S", 0.003, 0.1779, 0.1149], ["W", 0.5038, 0.845, 0.0604], ["S", 0.171, 0.5113, 0.0047], ["S", 0.1697, 0.5113, 0.1163], ["W", 0.5039, 0.3455, 0.06], ["S", 0.1712, 0.0117, 0.0038], ["S", 0.1697, 0.012, 0.1152], ["W", 0.6705, 0.6777, 0.0594], ["S", 0.3377, 0.3459, 0.0042], ["S", 0.3367, 0.344, 0.116], ["W", 0.8374, 0.013, 0.0584], ["S", 0.5032, 0.6783, 0.0044], ["S", 0.5057, 0.679, 0.116], ["W", 0.6707, 0.1779, 0.0601], ["S", 0.3368, 0.844, 0.0044], ["S", 0.3369, 0.8455, 0.1161], ["W", 0.8373, 0.5114, 0.0598], ["S", 0.5042, 0.1783, 0.0043], ["S", 0.5041, 0.1789, 0.1156], ["W", 0.0041, 0.8448, 0.0593], ["S", 0.6708, 0.5109, 0.0038], ["S", 0.6708, 0.5117, 0.1154], ["W", 0.004, 0.345, 0.0599], ["S", 0.6683, 0.0109, 0.0039], ["S", 0.6724, 0.012, 0.1156], ["O", 0.7581, 0.909, 0.3562], ["Ge", 0.4553, 0.815, 0.5966], ["O", 0.6756, 0.6258, 0.5611], ["O", 0.9703, 0.8284, 0.7311], ["Si", 0.6625, 0.4337, 0.7433], ["Ge", 0.6118, 0.258, 0.8315], ["Si", 0.6002, 0.0244, 0.2599], ["O", 0.8984, 0.6488, 0.6594], ["O", 0.9353, 0.0122, 0.2119], ["Ge", 0.1192, 0.4735, 0.26], ["O", 0.3376, 0.6212, 0.6104], ["Si", 0.9385, 0.5584, 0.6253], ["Si", 0.5124, 0.0453, 0.4532], ["O", 0.0481, 0.3904, 0.7622], ["O", 0.8786, 0.5477, 0.5718], ["O", 0.0588, 0.5654, 0.2242], ["O", 0.86, 0.5377, 0.9126], ["Ge", 0.8638, 0.9398, 0.6243], ["O", 0.7871, 0.0752, 0.9042], ["Ge", 0.3107, 0.4952, 0.6586], ["Ge", 0.09, 0.5595, 0.7796], ["O", 0.2064, 0.8885, 0.6759], ["O", 0.2283, 0.8961, 0.7808], ["O", 0.9457, 0.3327, 0.8805], ["O", 0.9756, 0.0989, 0.308], ["O", 0.8826, 0.721, 0.4835], ["Ge", 0.1402, 0.6476, 0.3531], ["O", 0.7211, 0.6533, 0.3838], ["O", 0.6105, 0.3046, 0.8914], ["O", 0.3893, 0.5928, 0.7091], ["O", 0.4768, 0.918, 0.6487], ["O", 0.081, 0.8519, 0.2201], ["O", 0.3767, 0.3941, 0.635], ["O", 0.1677, 0.9775, 0.4343], ["O", 0.571, 0.863, 0.2581], ["O", 0.1953, 0.5901, 0.4058], ["Ge", 0.3509, 0.6163, 0.4274], ["O", 0.4844, 0.9172, 0.7998], ["Si", 0.9027, 0.9405, 0.3296], ["O", 0.1863, 0.0972, 0.5161], ["O", 0.0924, 0.4859, 0.3216], ["Si", 0.8409, 0.7186, 0.6974], ["O", 0.1447, 0.6098, 0.9066], ["O", 0.7406, 0.9981, 0.6254], ["O", 0.5387, 0.5291, 0.227], ["O", 0.4558, 0.9656, 0.4029], ["Ge", 0.559, 0.814, 0.4956], ["Si", 0.8034, 0.3017, 0.6868], ["O", 0.6351, 0.4057, 0.7995], ["O", 0.0538, 0.3058, 0.2355], ["O", 0.1101, 0.5193, 0.5256], ["Ge", 0.1772, 0.25, 0.5214], ["O", 0.3555, 0.4616, 0.419], ["O", 0.5035, 0.656, 0.3192], ["Si", 0.6143, 0.8918, 0.7856], ["Ge", 0.9768, 0.5021, 0.8816], ["O", 0.6375, 0.4077, 0.6226], ["O", 0.3534, 0.3887, 0.522], ["Ge", 0.3816, 0.5906, 0.7734], ["Ge", 0.9299, 0.1346, 0.2522], ["O", 0.7685, 0.1294, 0.2563], ["O", 0.8618, 0.3026, 0.5043], ["Ge", 0.0398, 0.2159, 0.6843], ["Ge", 0.7982, 0.7704, 0.5264], ["O", 0.3411, 0.7765, 0.3356], ["O", 0.9828, 0.5686, 0.8226], ["Ge", 0.3826, 0.0118, 0.6719], ["O", 0.3188, 0.8077, 0.5616], ["Ge", 0.7628, 0.6086, 0.4388], ["O", 0.8693, 0.1954, 0.6987], ["O", 0.643, 0.9221, 0.7272], ["O", 0.783, 0.8026, 0.6659], ["Ge", 0.1265, 0.2957, 0.7858], ["O", 0.8914, 0.4023, 0.6441], ["Ge", 0.1329, 0.7401, 0.2474], ["Ge", 0.1226, 0.817, 0.7308], ["O", 0.0757, 0.6402, 0.7278], ["O", 0.4527, 0.0503, 0.7287], ["O", 0.5878, 0.9799, 0.4845], ["O", 0.5312, 0.0386, 0.311], ["Ge", 0.6233, 0.7362, 0.3655], ["O", 0.3056, 0.5577, 0.2541], ["O", 0.6377, 0.346, 0.5234], ["O", 0.0749, 0.7165, 0.3063], ["Ge", 0.9191, 0.8476, 0.2291], ["O", 0.7357, 0.2114, 0.8155], ["O", 0.7195, 0.5969, 0.7297], ["Si", 0.2776, 0.0855, 0.4712], ["Ge", 0.4104, 0.726, 0.2802], ["O", 0.5242, 0.753, 0.4124], ["O", 0.02, 0.0816, 0.6463], ["O", 0.3871, 0.6702, 0.489], ["O", 0.6302, 0.2042, 0.44], ["O", 0.1262, 0.2014, 0.7339], ["O", 0.0132, 0.9309, 0.3637], ["Ge", 0.1965, 0.6293, 0.5716], ["Ge", 0.7429, 0.3412, 0.4762], ["O", 0.3859, 0.0333, 0.4868], ["O", 0.7781, 0.3873, 0.728], ["O", 0.0874, 0.74, 0.3935], ["O", 0.2741, 0.9773, 0.3478], ["O", 0.4392, 0.1243, 0.8183], ["O", 0.2689, 0.648, 0.7944], ["O", 0.3091, 0.4167, 0.7952], ["O", 0.315, 0.8077, 0.2451], ["Si", 0.1338, 0.9024, 0.3828], ["Ge", 0.426, 0.4064, 0.4638], ["Si", 0.3992, 0.9935, 0.7832], ["Si", 0.0211, 0.3482, 0.5152], ["O", 0.6018, 0.5286, 0.4702], ["Ge", 0.6963, 0.4791, 0.5658], ["Ge", 0.8479, 0.1609, 0.8484], ["O", 0.5154, 0.3413, 0.7138], ["O", 0.5329, 0.0645, 0.2151], ["O", 0.72, 0.8268, 0.4842], ["O", 0.8584, 0.8231, 0.2877], ["Ge", 0.4794, 0.3226, 0.653], ["O", 0.5829, 0.8213, 0.5608], ["O", 0.0955, 0.2987, 0.4747], ["O", 0.6524, 0.1713, 0.6689], ["O", 0.0148, 0.18, 0.8276], ["Si", 0.4056, 0.9494, 0.3481], ["O", 0.9036, 0.9009, 0.5683], ["O", 0.3902, 0.1442, 0.6364], ["O", 0.5499, 0.7196, 0.7904], ["O", 0.1296, 0.3862, 0.6601], ["O", 0.1067, 0.637, 0.6204], ["O", 0.8178, 0.4831, 0.4364], ["O", 0.0603, 0.2722, 0.5607], ["O", 0.3747, 0.2368, 0.4454], ["O", 0.7521, 0.9817, 0.8161], ["O", 0.8, 0.6999, 0.1975], ["Ge", 0.6698, 0.0213, 0.6776], ["H", 0.4517, 0.5242, 0.2174], ["H", 0.702, 0.6495, 0.2097], ["H", 0.4347, 0.9923, 0.2122], ["H", 0.5386, 0.5426, 0.2612], ["H", 0.7637, 0.4614, 0.9077], ["H", 0.5884, 0.2286, 0.9135], ["H", 0.7383, 0.9756, 0.8978], ["H", 0.1699, 0.7073, 0.9043]]}, "structure_after_r2scan": {"lattice_angstrom": [[10.97, 0.0, 0.0], [-5.485, 9.5, 0.0], [0.0, 0.0, 27.963]], "sites_fractional": [["W", 0.2354, 0.6976, 0.0643], ["S", 0.9025, 0.3637, 0.0083], ["S", 0.9014, 0.3644, 0.1205], ["W", 0.402, 0.0313, 0.0639], ["S", 0.0688, 0.697, 0.0078], ["S", 0.0683, 0.6983, 0.1197], ["W", 0.2352, 0.198, 0.064], ["S", 0.9016, 0.8648, 0.0078], ["S", 0.9042, 0.8657, 0.1193], ["W", 0.402, 0.5314, 0.0645], ["S", 0.0685, 0.1983, 0.008], ["S", 0.0689, 0.1977, 0.1204], ["W", 0.5685, 0.8644, 0.0647], ["S", 0.2355, 0.5306, 0.0085], ["S", 0.2352, 0.5313, 0.1208], ["W", 0.5688, 0.365, 0.0637], ["S", 0.2361, 0.0322, 0.0076], ["S", 0.2355, 0.0313, 0.12], ["W", 0.7355, 0.6977, 0.0643], ["S", 0.4016, 0.3653, 0.008], ["S", 0.4023, 0.3643, 0.1203], ["W", 0.9022, 0.0318, 0.0641], ["S", 0.5685, 0.6981, 0.0084], ["S", 0.5692, 0.6978, 0.1206], ["W", 0.7355, 0.1977, 0.0642], ["S", 0.4023, 0.864, 0.0081], ["S", 0.4014, 0.8648, 0.1205], ["W", 0.9013, 0.5304, 0.0639], ["S", 0.5692, 0.1978, 0.0077], ["S", 0.5688, 0.1989, 0.1197], ["W", 0.0696, 0.8652, 0.0634], ["S", 0.7352, 0.5317, 0.0079], ["S", 0.735, 0.5304, 0.12], ["W", 0.0687, 0.3644, 0.0645], ["S", 0.7344, 0.0301, 0.0085], ["S", 0.7356, 0.0316, 0.1206], ["O", 0.7399, 0.9181, 0.3614], ["Ge", 0.4496, 0.8106, 0.5921], ["O", 0.6554, 0.6134, 0.5577], ["O", 0.9557, 0.8238, 0.7254], ["Si", 0.6494, 0.425, 0.7392], ["Ge", 0.6024, 0.2493, 0.8273], ["Si", 0.5802, 0.0346, 0.2678], ["O", 0.8849, 0.6425, 0.6543], ["O", 0.9046, 0.0152, 0.2193], ["Ge", 0.093, 0.4762, 0.2631], ["O", 0.3277, 0.615, 0.6057], ["Si", 0.9275, 0.5535, 0.6205], ["Si", 0.4933, 0.0416, 0.4556], ["O", 0.0363, 0.3841, 0.7531], ["O", 0.8643, 0.5424, 0.5674], ["O", 0.036, 0.5682, 0.2262], ["O", 0.8672, 0.4995, 0.9148], ["Ge", 0.8443, 0.9286, 0.6198], ["O", 0.7874, 0.102, 0.8988], ["Ge", 0.2972, 0.4858, 0.6532], ["Ge", 0.0707, 0.5478, 0.7748], ["O", 0.1907, 0.876, 0.6719], ["O", 0.2135, 0.8922, 0.776], ["O", 0.9761, 0.3347, 0.8562], ["O", 0.9632, 0.1097, 0.3149], ["O", 0.8598, 0.7042, 0.4811], ["Ge", 0.1072, 0.6455, 0.3539], ["O", 0.7014, 0.6555, 0.3812], ["O", 0.6053, 0.2961, 0.8872], ["O", 0.3776, 0.5813, 0.7037], ["O", 0.4627, 0.9086, 0.6452], ["O", 0.0532, 0.8555, 0.2227], ["O", 0.361, 0.3814, 0.63], ["O", 0.1495, 0.9534, 0.4434], ["O", 0.5485, 0.8724, 0.2635], ["O", 0.1711, 0.5977, 0.4084], ["Ge", 0.3247, 0.6121, 0.4264], ["O", 0.4648, 0.9035, 0.7947], ["Si", 0.8894, 0.9525, 0.3368], ["O", 0.1727, 0.0995, 0.5194], ["O", 0.0573, 0.4825, 0.3248], ["Si", 0.8261, 0.7102, 0.6927], ["O", 0.1533, 0.5973, 0.8997], ["O", 0.7177, 0.9824, 0.6216], ["O", 0.5323, 0.5146, 0.2512], ["O", 0.4182, 0.951, 0.4087], ["Ge", 0.5406, 0.8042, 0.4887], ["Si", 0.7908, 0.2949, 0.6815], ["O", 0.6238, 0.397, 0.7953], ["O", 0.0309, 0.3079, 0.2406], ["O", 0.0934, 0.5189, 0.5214], ["Ge", 0.1652, 0.2532, 0.5202], ["O", 0.3377, 0.4629, 0.4149], ["O", 0.479, 0.6644, 0.3229], ["Si", 0.5958, 0.8793, 0.7823], ["Ge", 0.9853, 0.4888, 0.8764], ["O", 0.6216, 0.3957, 0.6183], ["O", 0.3414, 0.3906, 0.5188], ["Ge", 0.364, 0.58, 0.7682], ["Ge", 0.9075, 0.1397, 0.2596], ["O", 0.7488, 0.1373, 0.2691], ["O", 0.8501, 0.3011, 0.4971], ["Ge", 0.0275, 0.211, 0.6772], ["Ge", 0.776, 0.758, 0.5227], ["O", 0.3111, 0.775, 0.3385], ["O", 0.9744, 0.5643, 0.8201], ["Ge", 0.3661, 0.9997, 0.6679], ["O", 0.3112, 0.8064, 0.559], ["Ge", 0.7451, 0.6022, 0.4338], ["O", 0.8562, 0.1874, 0.6924], ["O", 0.6332, 0.9174, 0.7243], ["O", 0.7645, 0.7911, 0.6612], ["Ge", 0.1102, 0.2869, 0.7788], ["O", 0.8785, 0.3965, 0.639], ["Ge", 0.1086, 0.7445, 0.2476], ["Ge", 0.1057, 0.8084, 0.7271], ["O", 0.0521, 0.6304, 0.724], ["O", 0.4403, 0.0409, 0.7242], ["O", 0.5681, 0.9731, 0.4857], ["O", 0.504, 0.0398, 0.3188], ["Ge", 0.6064, 0.7439, 0.3663], ["O", 0.2797, 0.5609, 0.2604], ["O", 0.6265, 0.339, 0.5192], ["O", 0.0529, 0.721, 0.3071], ["Ge", 0.892, 0.8515, 0.2347], ["O", 0.7262, 0.2056, 0.8083], ["O", 0.7064, 0.5879, 0.7252], ["Si", 0.2601, 0.0814, 0.4746], ["Ge", 0.3836, 0.734, 0.2818], ["O", 0.5041, 0.7532, 0.4155], ["O", 0.0012, 0.0726, 0.64], ["O", 0.3651, 0.6602, 0.4885], ["O", 0.6119, 0.1946, 0.437], ["O", 0.1264, 0.2079, 0.7246], ["O", 0.9916, 0.9437, 0.376], ["Ge", 0.1892, 0.6273, 0.567], ["Ge", 0.7279, 0.3373, 0.4703], ["O", 0.3817, 0.0493, 0.492], ["O", 0.7647, 0.3795, 0.7228], ["O", 0.0391, 0.7269, 0.394], ["O", 0.242, 0.9716, 0.3544], ["O", 0.4293, 0.1173, 0.8136], ["O", 0.2523, 0.6408, 0.7859], ["O", 0.2907, 0.4077, 0.7911], ["O", 0.292, 0.8144, 0.2471], ["Si", 0.1029, 0.8955, 0.3895], ["Ge", 0.404, 0.4009, 0.4591], ["Si", 0.3846, 0.985, 0.7789], ["Si", 0.0082, 0.3489, 0.5104], ["O", 0.5824, 0.5125, 0.4646], ["Ge", 0.6816, 0.47, 0.562], ["Ge", 0.8398, 0.1516, 0.8392], ["O", 0.5016, 0.3325, 0.7099], ["O", 0.5195, 0.0846, 0.2241], ["O", 0.7024, 0.8152, 0.4792], ["O", 0.8519, 0.8343, 0.2961], ["Ge", 0.4643, 0.3116, 0.6492], ["O", 0.5708, 0.8094, 0.5551], ["O", 0.0876, 0.3001, 0.4716], ["O", 0.6395, 0.1644, 0.6638], ["O", 0.9869, 0.145, 0.8105], ["Si", 0.3741, 0.9447, 0.3531], ["O", 0.8838, 0.8892, 0.5639], ["O", 0.3752, 0.1334, 0.6327], ["O", 0.5328, 0.7074, 0.7847], ["O", 0.1158, 0.3795, 0.6514], ["O", 0.0954, 0.6318, 0.6153], ["O", 0.7966, 0.4744, 0.429], ["O", 0.0437, 0.2742, 0.5571], ["O", 0.3383, 0.2257, 0.4431], ["O", 0.7271, 0.9655, 0.8157], ["O", 0.7618, 0.7055, 0.2063], ["Ge", 0.6546, 0.0139, 0.6745], ["H", 0.4547, 0.4769, 0.229], ["H", 0.678, 0.6414, 0.2261], ["H", 0.4227, 0.0151, 0.2172], ["H", 0.5009, 0.5491, 0.2778], ["H", 0.7686, 0.4412, 0.905], ["H", 0.5885, 0.2218, 0.9096], ["H", 0.7297, 0.0009, 0.9008], ["H", 0.1473, 0.649, 0.9268]]}, "definitions": "The barrier for holes is the channel's valence edge less the insulator's, and that for electrons is the insulator's conduction edge less the channel's. By our own rule, the glass's valence edge passes over one filled level for every 20 anions, which in oxides usually puts it 0.2 to 0.7 eV under the highest, and with nitrogen can put it further. Its conduction edge passes over up to as many empty levels that are spread over fewer than ten atoms.", "run_times": ["r²SCAN and HSE06 on the channel in our DFT code, 2 runs (3 to 12 atoms): 22 to 28 s each on 16 vCPUs (AMD EPYC, Intel Xeon).", "melt, quench and vibrations of the glass with PET-MAD, 6 runs (111 atoms): 1,515 to 1,641 s each on 4 vCPUs (AMD EPYC).", "r²SCAN relaxation of the glass in our DFT code, 6 runs (111 atoms): 100 to 684 s each on 16 vCPUs (AMD EPYC).", "levels of the glass in our DFT code, once with HSE06 and twice with dielectric-dependent PBE0, 6 runs (111 atoms): 326 to 715 s each on 16 vCPUs (AMD EPYC, Intel Xeon).", "melt and quench of the film with PET-MAD, 16 runs (141 atoms): 900 to 4,262 s each on 4 vCPUs (AMD EPYC, Intel Xeon).", "relaxation of the sheet on the film with PET-MAD and D3, 16 runs (177 atoms): 357 to 1,102 s each on 4 vCPUs (AMD EPYC, Intel Xeon).", "r²SCAN+rVV10 relaxation of the stack in our DFT code, 16 runs (177 atoms): 71 to 198 s each on 16 vCPUs (AMD EPYC, Intel Xeon)."]}